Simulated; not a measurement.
{"formula": "TlHoTe2", "space_group": "R-3m", "property": "Bader charges", "method": {"name": "r²SCAN+rVV10, with Bader's analysis of the density", "program": "our DFT code", "known_error": "In our tests on ten compounds of lanthanides with 4f in the core, our DFT code's charge on the lanthanide was 0.03 to 0.08 e higher than VASP's, and no other element's differed by more."}, "notes": ["A Bader charge is not an oxidation state: in a salt it's usually smaller, and in an alloy it also counts how the atoms share the space.", "Our own script averages the atoms' charges, and gives any maximum of the density on a bond between two like atoms of a non-metal or metalloid to those atoms.", "The values leave out spin–orbit coupling.", "The remaining notes are on the crystal's structure and ground state.", "Ho is calculated as trivalent, with its 4f electrons held in the core, so their moment and levels are left out. Its PAW file is pslibrary's, regenerated with an added f projector that was set by agreement with VASP.", "Without spin–orbit coupling, a narrow gap in r²SCAN+rVV10 of a compound of Sb, Te, Hg or Tl can be too wide as well as too narrow.", "With spin–orbit coupling a gap in r²SCAN+rVV10 is usually too narrow, so it needn't be nearer the real one than the gap without.", "The ground state's values with spin–orbit coupling are our DFT code's without it, plus the changes that VASP finds in r²SCAN, since our DFT code can't add it with our PAW files that hold 4f electrons in the core."], "caution": "The crystal's structure or ground state is in some doubt; see the notes after the results.", "values": {"mean_charges_e": {"Tl": 0.5, "Ho": 1.77, "Te": -1.14}, "mean_basin_volumes_Å3": {"Tl": 31.8, "Ho": 17.5, "Te": 42.7}}, "structure": {"cell": {"a": 4.384, "c": 24.277}, "sites": [["Tl", "3a", 0, 0, 0], ["Ho", "3b", 0, 0, 0.5], ["Te", "6c", 0, 0, 0.238]], "relaxed_in": "r²SCAN+rVV10", "starting_structure": "a calculated one from the Materials Project"}, "ground_state": {"method": "r²SCAN+rVV10", "program": "our DFT code", "energy_above_hull_meV_per_atom": 0, "magnetic_order_without_4f_moments": "none"}, "notes_on_the_results": {"notes": ["The remaining notes are on the crystal's structure and ground state.", "The ground state's band edges weren't searched for again with spin–orbit coupling, so its gap with that may be too wide."]}, "run_times": {"this_property": ["Our DFT code, r²SCAN+rVV10 single point with Bader charges (4 atoms, 338 k-points): 10 s on 4 vCPUs (AMD EPYC)."]}}